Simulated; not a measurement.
{"formula": "C18H28CoN14O2S2", "space_group": "P-1", "property": "electric field gradients and quadrupole couplings", "method": {"name": "r²SCAN+rVV10", "program": "dft", "known_error": "In our tests on 74 crystals, none a known magnet or with a U, 83 quadrupole couplings lay typically 10% from the measured ones, but small ones can be far off, and in four salts with nearly degenerate d orbitals Fe's Mössbauer splittings were mostly 1.6 to 3 times too large."}, "notes": ["The gradients are for atoms at rest. Vzz is the tensor's principal value of largest size. A coupling is the size of eQVzz/h, for the isotope's tabulated quadrupole moment Q (Stone, IAEA, INDC(NDS)-0833, 2021). A site's number counts its element's sites in the structure's order.", "The gradients are those of the magnetic state, whose order, uneven filling of the orbitals or slight distortion can give a site a gradient or an asymmetry that the structure's symmetry forbids. Where it makes a site's atoms differ, the largest is given. An NQR line leaves out the hyperfine field of that order, which would split it.", "Our tests had no ²H, and no ¹⁴N in a molecule. Where water or a CH₃, NH₃ or NH₄ group turns, a measured coupling is an average, and can be far smaller.", "The remaining notes are on the crystal's structure and ground state.", "Without a U, the gap in r²SCAN+rVV10 of a compound with moments on an open d shell can be several times too narrow.", "r²SCAN+rVV10 can choose the wrong magnetic order, or give one to a crystal that really has none."], "caution": "Some of these results are doubtful; see the notes after them.", "values": {"sites": {"Co": {"Vzz_1e21_V_per_m2": 12.1, "asymmetry": 0.13, "Vzz_axis": "at 56° to its shortest bond (to N)", "isotope": "59Co", "quadrupole_coupling_size_MHz": 123, "highest_NQR_line_MHz": 26.2}, "C1": {"Vzz_1e21_V_per_m2": -2.22, "asymmetry": 0.57}, "C2": {"Vzz_1e21_V_per_m2": -2.29, "asymmetry": 0.29}, "C3": {"Vzz_1e21_V_per_m2": -3.27, "asymmetry": 0.08}, "C4": {"Vzz_1e21_V_per_m2": 3.74, "asymmetry": 0.19}, "C5": {"Vzz_1e21_V_per_m2": -2.35, "asymmetry": 0.31}, "C6": {"Vzz_1e21_V_per_m2": -2.14, "asymmetry": 0.49}, "C7": {"Vzz_1e21_V_per_m2": -0.67, "asymmetry": 0.98}, "C8": {"Vzz_1e21_V_per_m2": 3.78, "asymmetry": 0.31}, "C9": {"Vzz_1e21_V_per_m2": -0.89, "asymmetry": 0.93}, "O": {"Vzz_1e21_V_per_m2": -14.2, "asymmetry": 0.84, "isotope": "17O", "quadrupole_coupling_size_MHz": 8.81, "highest_NQR_line_MHz": 2.39}, "N1": {"Vzz_1e21_V_per_m2": -3.21, "asymmetry": 0.04, "isotope": "14N", "quadrupole_coupling_size_MHz": 1.59, "highest_NQR_line_MHz": 1.21}, "N2": {"Vzz_1e21_V_per_m2": -6.07, "asymmetry": 0.28, "isotope": "14N", "quadrupole_coupling_size_MHz": 3.0, "highest_NQR_line_MHz": 2.46}, "N3": {"Vzz_1e21_V_per_m2": -8.27, "asymmetry": 0.94, "isotope": "14N", "quadrupole_coupling_size_MHz": 4.08, "highest_NQR_line_MHz": 4.03}, "N4": {"Vzz_1e21_V_per_m2": -5.78, "asymmetry": 0.72, "isotope": "14N", "quadrupole_coupling_size_MHz": 2.86, "highest_NQR_line_MHz": 2.66}, "N5": {"Vzz_1e21_V_per_m2": -5.89, "asymmetry": 0.28, "isotope": "14N", "quadrupole_coupling_size_MHz": 2.91, "highest_NQR_line_MHz": 2.39}, "N6": {"Vzz_1e21_V_per_m2": -5.54, "asymmetry": 0.71, "isotope": "14N", "quadrupole_coupling_size_MHz": 2.74, "highest_NQR_line_MHz": 2.54}, "N7": {"Vzz_1e21_V_per_m2": -9.1, "asymmetry": 0.73, "isotope": "14N", "quadrupole_coupling_size_MHz": 4.5, "highest_NQR_line_MHz": 4.19}, "H1": {"Vzz_1e21_V_per_m2": 4.14, "asymmetry": 0.1, "isotope": "2H", "quadrupole_coupling_size_MHz": 0.286, "highest_NQR_line_MHz": 0.222}, "H2": {"Vzz_1e21_V_per_m2": 2.75, "asymmetry": 0.08, "isotope": "2H", "quadrupole_coupling_size_MHz": 0.19, "highest_NQR_line_MHz": 0.146}, "H3": {"Vzz_1e21_V_per_m2": 3.66, "asymmetry": 0.13, "isotope": "2H", "quadrupole_coupling_size_MHz": 0.253, "highest_NQR_line_MHz": 0.198}, "H4": {"Vzz_1e21_V_per_m2": 2.77, "asymmetry": 0.08, "isotope": "2H", "quadrupole_coupling_size_MHz": 0.191, "highest_NQR_line_MHz": 0.147}, "H5": {"Vzz_1e21_V_per_m2": 2.69, "asymmetry": 0.07, "isotope": "2H", "quadrupole_coupling_size_MHz": 0.186, "highest_NQR_line_MHz": 0.142}, "H6": {"Vzz_1e21_V_per_m2": 2.64, "asymmetry": 0.08, "isotope": "2H", "quadrupole_coupling_size_MHz": 0.182, "highest_NQR_line_MHz": 0.14}, "H7": {"Vzz_1e21_V_per_m2": 2.83, "asymmetry": 0.08, "isotope": "2H", "quadrupole_coupling_size_MHz": 0.196, "highest_NQR_line_MHz": 0.151}, "H8": {"Vzz_1e21_V_per_m2": 2.62, "asymmetry": 0.05, "isotope": "2H", "quadrupole_coupling_size_MHz": 0.181, "highest_NQR_line_MHz": 0.138}, "H9": {"Vzz_1e21_V_per_m2": 2.74, "asymmetry": 0.03, "isotope": "2H", "quadrupole_coupling_size_MHz": 0.19, "highest_NQR_line_MHz": 0.144}, "H10": {"Vzz_1e21_V_per_m2": 2.68, "asymmetry": 0.04, "isotope": "2H", "quadrupole_coupling_size_MHz": 0.186, "highest_NQR_line_MHz": 0.141}, "H11": {"Vzz_1e21_V_per_m2": 2.83, "asymmetry": 0.08, "isotope": "2H", "quadrupole_coupling_size_MHz": 0.196, "highest_NQR_line_MHz": 0.151}, "H12": {"Vzz_1e21_V_per_m2": 2.65, "asymmetry": 0.04, "isotope": "2H", "quadrupole_coupling_size_MHz": 0.183, "highest_NQR_line_MHz": 0.139}, "H13": {"Vzz_1e21_V_per_m2": 2.68, "asymmetry": 0.04, "isotope": "2H", "quadrupole_coupling_size_MHz": 0.185, "highest_NQR_line_MHz": 0.141}, "H14": {"Vzz_1e21_V_per_m2": 2.68, "asymmetry": 0.09, "isotope": "2H", "quadrupole_coupling_size_MHz": 0.185, "highest_NQR_line_MHz": 0.143}, "S": {"Vzz_1e21_V_per_m2": 20.7, "asymmetry": 0.03, "isotope": "33S", "quadrupole_coupling_size_MHz": 34.8, "highest_NQR_line_MHz": 17.4}}}, "structure": {"cell": {"a": 7.501, "b": 8.992, "c": 10.291, "alpha": 114.85, "beta": 91.24, "gamma": 94.48}, "sites": [["Co", "1a", 0, 0, 0], ["C", "2i", 0.0739, 0.8276, 0.675], ["C", "2i", 0.1488, 0.0835, 0.7565], ["C", "2i", 0.1541, 0.685, -0.0035], ["C", "2i", 0.2679, 0.0893, 0.5325], ["C", "2i", 0.3185, 0.2639, 0.1553], ["C", "2i", 0.3913, 0.0387, 0.1478], ["C", "2i", 0.4082, 0.509, 0.5309], ["C", "2i", 0.4157, 0.5547, 0.6912], ["C", "2i", 0.4706, 0.0866, 0.5354], ["O", "2i", -0.0114, 0.4251, 0.6921], ["N", "2i", 0.0641, 0.7696, 0.9676], ["N", "2i", 0.0786, 0.9695, 0.7954], ["N", "2i", 0.1358, 0.8484, 0.564], ["N", "2i", 0.183, 0.0124, 0.6178], ["N", "2i", 0.2607, 0.1052, 0.1023], ["N", "2i", 0.4758, 0.2901, 0.2283], ["N", "2i", 0.4756, 0.853, 0.7746], ["H", "2i", 0.0627, 0.5643, 0.2193], ["H", "2i", 0.0261, 0.7084, 0.67], ["H", "2i", 0.0752, 0.6736, 0.3823], ["H", "2i", 0.1736, 0.2142, 0.8234], ["H", "2i", 0.2086, 0.0236, 0.423], ["H", "2i", 0.2296, 0.215, 0.5762], ["H", "2i", 0.2498, 0.3588, 0.1433], ["H", "2i", 0.2818, 0.5645, 0.7312], ["H", "2i", 0.3221, 0.3932, 0.4781], ["H", "2i", 0.3406, 0.601, 0.5101], ["H", "2i", 0.3893, 0.9093, 0.1227], ["H", "2i", 0.4738, 0.8509, 0.3532], ["H", "2i", 0.4773, 0.8414, 0.5209], ["H", "2i", 0.4779, 0.463, 0.7161], ["S", "2i", 0.2859, 0.5729, 0.0358]], "relaxed_in": "r²SCAN+rVV10", "starting_structure": "a measured one from the Crystallography Open Database"}, "ground_state": {"method": "r²SCAN+rVV10", "program": "dft", "energy_above_hull_meV_per_atom": 196, "magnetic_order": "ferromagnetic", "kind_of_order_is_decided_in_this_method": false}, "notes_on_the_results": {"notes": ["By Löwdin's projections, Co's d orbitals hold 7.25 electrons, and dxy + dx²−y² − (dxz + dyz)/2 − dz² is +0.45, with z along the axis of Vzz. These counts move charge from anions to cations, so they compare only between sites with like neighbours, and to about 0.03 electron. A positive imbalance makes Vzz more positive, but uneven p orbitals, which aren't counted, often outweigh it.", "Where the asymmetry is near 1, Vzz's sign and axis say little.", "The remaining notes are on the crystal's structure and ground state.", "Its volume ends 6% smaller than in the measured structure from which it began. The calculation leaves out thermal and zero-point expansion.", "The magnetic order is undecided, since the lowest states are too close to rank with confidence. The spins lie 7.5 Å or more apart and hardly couple, so they would be paramagnetic at all but the lowest temperatures."]}, "run_times": {"this_property": ["r²SCAN+rVV10 single point with electric field gradients (65 atoms, 72 k-points, spin-polarised): 2.3 min on 16 vCPUs (AMD EPYC).", "r²SCAN+rVV10 single point (65 atoms, 72 k-points, spin-polarised): 2.9 min on 16 vCPUs (AMD EPYC).", "Together these used 84 vCPU-minutes."]}}